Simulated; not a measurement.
{"formula": "K2Na(CO3)(HCO3)·2H2O", "space_group": "Pnma", "property": "surface energy and band edges", "of": {"face": "(0 1 1)", "termination": "OH, with H at 0.46 Å beneath it as cut"}, "method": {"name": "r²SCAN+rVV10 on a slab, with HSE06 for the band edges that are marked so", "program": "dft", "known_error": "In our tests on ten faces, ionisation energies were on average 0.4 eV off in HSE06 and 0.8 in r²SCAN, and up to 1.1 and 1.7 too low (MgO), and seven faces' affinities 0.3 and 0.4 eV off on average, and up to 0.9 and 1.2; the surface energy is untested."}, "notes": ["The band edges are the crystal's own, and leave out the face's states in the gap.", "The cut parts a slightly buckled plane of atoms, and a face that ends in the whole plane can have very different values.", "The cut breaks 9.5 K–O (2.73 to 2.78 Å) bonds per nm², besides 6.3 H···O (1.77 to 1.82 Å) hydrogen bonds, for the two new faces together.", "The slab is bare and stoichiometric. A learned potential (PET-OMat) chose its cut and starting positions, from which r²SCAN+rVV10 relaxed it, with its middle held. A reconstruction may have been missed.", "The remaining notes are on the crystal's structure and ground state.", "The gap in r²SCAN+rVV10 is typically 20 to 30% too narrow, by our tests."], "values": {"surface_energy_J_per_m2": 0.37, "ionisation_energy_eV": 5.03, "electron_affinity_eV": 0.02, "ionisation_energy_hse06_eV": 5.9, "electron_affinity_hse06_eV": -0.44, "filled_surface_states_above_valence_top_eV": 0.44, "tensile_surface_stress_averaged_over_directions_N_per_m": 0.1, "outer_atoms_move_out_from_slab_middle_A": {"H": 0.1, "O": -0.29}}, "structure": {"cell": {"a": 9.144, "b": 7.772, "c": 11.396}, "sites": [["K", "8d", 0.1984, 0.0115, 0.1174], ["Na", "4c", 0.4667, 0.25, 0.8376], ["H", "4c", 0.4983, 0.25, 0.5346], ["H", "8d", 0.0388, 0.622, 0.703], ["H", "8d", 0.0966, 0.113, 0.3804], ["C", "4c", 0.1668, 0.25, 0.8572], ["C", "4c", 0.3415, 0.25, 0.3748], ["O", "4c", 0.0202, 0.25, 0.8739], ["O", "4c", 0.2085, 0.25, 0.7517], ["O", "4c", 0.234, 0.25, 0.4476], ["O", "4c", 0.249, 0.25, 0.9458], ["O", "4c", 0.32, 0.25, 0.2633], ["O", "4c", 0.4751, 0.25, 0.4127], ["O", "8d", 0.0241, 0.0414, 0.34]], "relaxed_in": "r²SCAN+rVV10", "starting_structure": "a calculated one from the Materials Project", "slab": {"atoms": 216, "thickness_A": 19.3, "surface_cell": {"a": 9.14, "b": 13.79, "gamma": 90.0}}}, "ground_state": {"method": "r²SCAN+rVV10", "program": "dft", "energy_above_hull_meV_per_atom": 2, "magnetic_order": "none"}, "notes_on_the_results": {"notes": ["Relaxing forms new H–O bonds of 1.06 Å.", "The slab's lowest empty level lies 0.6 eV below the crystal's conduction band. It isn't counted as a state of the face, since it is bound by under 0.7 eV, if at all, and so probably spreads into the vacuum."]}, "run_times": {"this_property": ["The learned potential PET-OMat, first guess at the structure, which DFT may not use (72 atoms): 25 s on 4 vCPUs (AMD EPYC).", "The learned potential PET-OMat, screening and relaxations of candidate slabs, 5 runs: from 8 s (at most 128 atoms) to 21 min (at most 200 atoms, 6 faces) on 16 vCPUs, summing to 39 min.", "r²SCAN+rVV10 relaxation in a fixed cell, 6 runs (cell with vacuum): from 38 s (72 atoms, 6 k-points, 11 steps) to 5.8 min (144 atoms, 4 k-points, 11 steps) on 16 vCPUs, summing to 11 min.", "r²SCAN+rVV10 single point, 12 runs: from 9 s (72 atoms, 24 k-points) to 1.7 min (144 atoms, 6 k-points, cell with vacuum) on 16 vCPUs, summing to 7.5 min.", "r²SCAN+rVV10 single point with band energies, 5 runs: from 6 s (72 atoms, 12 k-points, bands at 1 k-point) to 3.5 min (216 atoms, 6 k-points, bands at 12 k-points, cell with vacuum) on 16 vCPUs, summing to 7.0 min.", "HSE06 single point (72 atoms, 8 k-points): 23 s on 32 vCPUs (Intel Xeon).", "HSE06 single point, 3 runs (cell with vacuum): from 37 s (72 atoms, 4 k-points) to 2.6 min (144 atoms, 4 k-points) on 16 vCPUs (AMD EPYC), summing to 4.4 min.", "Together these used 18 vCPU-hours.", "These runs were for 3 cuts of its faces together."]}}